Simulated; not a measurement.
{"material": "Cu(001) on B-ended ReB₂(0001) (rhenium diboride structure)", "family": "metal films on borides", "design": {"metal": "Cu(001)", "substrate": "ReB2(0001):B"}, "interface": "Cu(001) on B-ended ReB₂(0001) (rhenium diboride structure)", "metal_structure": "fcc", "model": "A clean film on a clean face, at 0 K. It is strained to a common cell with at least six of its atoms to a layer, and never to a smaller one or a multiple of that, even where the two lattices match, so it usually meets the face at many different sites. The work of adhesion is the work to part them, or twice the metal's surface energy if that is less. The contact angle follows from it by the Young–Dupré equation.", "method": "r²SCAN+rVV10 with PAW at 450 eV, in the DFT code. The learned potential PET-MAD searched for the face's reconstruction and the film's placing, and DFT relaxed the lowest that it found, with the ceramic's lower half held and the film's outer layers rigid. There is no dipole correction. Each material's crystal and surface energy, and an insulator's band edges, were calculated once beforehand, and aren't among this design's timed runs.", "check_against_measurements": {"summary": "The work of adhesion was compared with published wetting, mostly read at second hand (Samsonov 1973, Passerone 2006 and 2007, and others). Nearly all is of liquid drops, whose works were divided by 0.78, the median ratio of the liquids' measured tensions to the calculated surface energies. On 18 pairs, changes were 1.21 J/m² off, against 1.36 for predicting none. All 18 were calculated to wet fully, though 13 were measured at over 90°, perhaps on oxidised faces. Each value is then twice the metal's surface energy, whatever the substrate. With one disputed pair, Cu on TiB₂, the method is no better than predicting no change. The height is unchecked. Those pairs are all on TiB₂, ZrB₂ and HfB₂, so the other borides are unchecked, as are films of Sb, Bi and compounds.", "properties": {"work of adhesion": {"bar": "missed, with an error in a change of 1.21 J/m² where at most 0.45 was allowed, and 55% of signs right where 80% were needed", "least_change_taken_as_resolved": "1.3 J/m²"}}}, "warnings": ["This face's ending names its highest atoms, or an ionic crystal's highest cation, which needn't make up its whole outer plane."], "work_of_adhesion_J_per_m2": 2.91, "work_to_part_J_per_m2": 2.91, "work_to_part_before_sides_relax_J_per_m2": 3.14, "work_to_part_by_PET_MAD_J_per_m2": 2.48, "given_back_as_sides_relax_J_per_m2": {"film": 0.06, "ceramic": 0.17}, "contact_angle_degrees": 64, "metal_surface_energy_J_per_m2": 2.02, "ceramic_surface_energy_mean_of_both_faces_J_per_m2": 4.27, "first_layer_above_highest_ceramic_atom_angstrom": 1.73, "first_layer_to_nearest_ceramic_atom": {"Cu–Re": {"least_angstrom": 3.76, "mean_angstrom": 3.83, "film_atoms": 8, "film_atoms_near_the_least": 8, "near_means_within_angstrom": 0.35}, "Cu–B": {"least_angstrom": 2.07, "mean_angstrom": 2.11, "film_atoms": 8, "film_atoms_near_the_least": 8, "near_means_within_angstrom": 0.35}}, "in_the_top_angstrom_of_a_cell_of_the_bare_face": "2 B", "area_angstrom2": 50.9, "film_principal_strains": [0.0068, -0.0035], "angle_as_laid_between_film_shortest_in_plane_bond_and_face_shortest_repeat_degrees": 0.0, "k_mesh": [5, 3, 1], "crystals": ["ReB₂ is indexed in P63/mmc, with a = 2.897 Å, c = 7.457 Å, as DFT relaxed it. It started from the Crystallography Open Database's entry 2310090, which PET-MAD relaxed first."], "structure_relaxed_by_PET_MAD": {"cell_angstrom": [[-4.346, 2.509, 0.0], [-2.897, -10.036, 0.0], [0.0, 0.0, 31.092]], "elements": ["Re", "Re", "Re", "Re", "Re", "Re", "Re", "B", "B", "B", "B", "B", "B", "B", "B", "B", "B", "B", "B", "B", "B", "Re", "Re", "Re", "Re", "Re", "Re", "Re", "B", "B", "B", "B", "B", "B", "B", "B", "B", "B", "B", "B", "B", "B", "Re", "Re", "Re", "Re", "Re", "Re", "Re", "B", "B", "B", "B", "B", "B", "B", "B", "B", "B", "B", "B", "B", "B", "Re", "Re", "Re", "Re", "Re", "Re", "Re", "B", "B", "B", "B", "B", "B", "B", "B", "B", "B", "B", "B", "B", "B", "Cu", "Cu", "Cu", "Cu", "Cu", "Cu", "Cu", "Cu", "Cu", "Cu", "Cu", "Cu", "Cu", "Cu", "Cu", "Cu", "Cu", "Cu", "Cu", "Cu", "Cu", "Cu", "Cu", "Cu", "Cu", "Cu", "Cu", "Cu", "Cu", "Cu", "Cu", "Cu"], "positions_angstrom": [[-5.795, -6.691, 5.5], [-4.346, -4.182, 5.5], [-2.897, -6.691, 5.5], [-2.897, -1.673, 5.5], [-1.449, -4.182, 5.5], [-1.449, 0.836, 5.5], [-4.346, 0.836, 5.5], [-2.897, -8.364, 6.897], [-5.794, -3.345, 6.897], [-4.346, -5.854, 6.897], [-4.346, -0.836, 6.897], [-2.897, -3.345, 6.897], [-2.897, 1.673, 6.897], [-1.449, -0.836, 6.897], [-5.795, -6.691, 7.626], [-4.346, -4.182, 7.626], [-2.897, -6.691, 7.626], [-2.897, -1.673, 7.626], [-1.449, -4.182, 7.626], [-1.449, 0.836, 7.626], [-4.346, 0.836, 7.626], [-2.897, -8.364, 9.138], [-5.794, -3.345, 9.138], [-4.346, -5.854, 9.138], [-4.346, -0.836, 9.138], [-2.897, -3.345, 9.138], [-2.897, 1.673, 9.138], [-1.449, -0.836, 9.138], [-5.794, -6.691, 10.646], [-4.346, -4.182, 10.646], [-2.897, -6.691, 10.646], [-2.897, -1.673, 10.646], [-1.449, -4.182, 10.646], [-1.449, 0.836, 10.646], [-4.346, 0.836, 10.646], [-2.897, -8.364, 11.371], [-5.794, -3.345, 11.371], [-4.346, -5.854, 11.371], [-4.346, -0.836, 11.371], [-2.897, -3.345, 11.371], [-2.897, 1.673, 11.371], [-1.449, -0.836, 11.371], [-5.794, -6.691, 12.889], [-4.346, -4.182, 12.888], [-2.897, -6.691, 12.889], [-2.897, -1.673, 12.888], [-1.448, -4.182, 12.89], [-1.448, 0.836, 12.888], [-4.345, 0.836, 12.89], [-2.898, -8.364, 14.39], [-5.796, -3.346, 14.39], [-4.348, -5.856, 14.389], [-4.348, -0.837, 14.39], [-2.9, -3.347, 14.388], [-5.796, -8.365, 14.39], [-1.451, -0.836, 14.388], [-5.794, -6.693, 15.094], [-4.35, -4.183, 15.085], [-2.896, -6.692, 15.095], [-2.903, -1.672, 15.081], [-1.446, -4.185, 15.1], [-4.348, -9.198, 15.086], [-4.343, 0.834, 15.1], [-2.9, -8.367, 16.609], [-5.798, -3.349, 16.61], [-4.346, -5.853, 16.609], [-4.35, -0.835, 16.608], [-2.901, -3.346, 16.607], [-5.795, -8.36, 16.609], [-1.452, -0.836, 16.607], [-7.277, -7.535, 18.273], [-5.816, -5.027, 18.367], [-4.354, -7.51, 18.359], [-4.352, -2.513, 18.434], [-2.912, -4.991, 18.269], [-2.901, 0.0, 18.429], [-1.479, -2.497, 18.227], [-4.366, -9.19, 18.151], [-2.905, -6.678, 18.201], [-5.813, -6.696, 18.197], [-1.452, -4.172, 18.263], [-4.369, -4.175, 18.148], [-4.36, 0.828, 18.259], [-2.924, -1.662, 18.122], [-6.766, -8.292, 20.187], [-8.047, -10.426, 20.167], [-9.256, -12.6, 20.187], [-10.48, -14.797, 20.203], [-8.882, -6.963, 20.197], [-10.205, -9.176, 20.173], [-7.117, -13.938, 20.196], [-8.373, -16.167, 20.204], [-5.012, -7.786, 22.003], [-6.298, -9.975, 21.993], [-7.564, -12.165, 21.993], [-8.816, -14.373, 22.003], [-7.192, -6.536, 22.006], [-8.48, -8.719, 22.002], [-9.742, -10.903, 22.003], [-10.989, -13.11, 22.006], [-6.745, -8.249, 23.812], [-8.012, -10.444, 23.812], [-9.28, -12.64, 23.812], [-10.548, -14.835, 23.812], [-8.918, -6.994, 23.812], [-10.185, -9.19, 23.812], [-7.107, -13.894, 23.812], [-8.375, -16.09, 23.812], [-5.025, -7.778, 25.592], [-6.292, -9.974, 25.592], [-7.56, -12.169, 25.592], [-8.827, -14.365, 25.592], [-7.198, -6.524, 25.592], [-8.465, -8.719, 25.592], [-9.733, -10.915, 25.592], [-11.0, -13.11, 25.592]]}, "structure_relaxed_by_DFT": {"cell_angstrom": [[-4.346, 2.509, 0.0], [-2.897, -10.036, 0.0], [0.0, 0.0, 31.092]], "elements": ["Re", "Re", "Re", "Re", "Re", "Re", "Re", "B", "B", "B", "B", "B", "B", "B", "B", "B", "B", "B", "B", "B", "B", "Re", "Re", "Re", "Re", "Re", "Re", "Re", "B", "B", "B", "B", "B", "B", "B", "B", "B", "B", "B", "B", "B", "B", "Re", "Re", "Re", "Re", "Re", "Re", "Re", "B", "B", "B", "B", "B", "B", "B", "B", "B", "B", "B", "B", "B", "B", "Re", "Re", "Re", "Re", "Re", "Re", "Re", "B", "B", "B", "B", "B", "B", "B", "B", "B", "B", "B", "B", "B", "B", "Cu", "Cu", "Cu", "Cu", "Cu", "Cu", "Cu", "Cu", "Cu", "Cu", "Cu", "Cu", "Cu", "Cu", "Cu", "Cu", "Cu", "Cu", "Cu", "Cu", "Cu", "Cu", "Cu", "Cu", "Cu", "Cu", "Cu", "Cu", "Cu", "Cu", "Cu", "Cu"], "positions_angstrom": [[-5.795, -6.691, 5.5], [-4.346, -4.182, 5.5], [-2.897, -6.691, 5.5], [-2.897, -1.673, 5.5], [-1.449, -4.182, 5.5], [-1.449, 0.836, 5.5], [-4.346, 0.836, 5.5], [-2.897, -8.364, 6.897], [-5.794, -3.345, 6.897], [-4.346, -5.854, 6.897], [-4.346, -0.836, 6.897], [-2.897, -3.345, 6.897], [-2.897, 1.673, 6.897], [-1.449, -0.836, 6.897], [-5.795, -6.691, 7.626], [-4.346, -4.182, 7.626], [-2.897, -6.691, 7.626], [-2.897, -1.673, 7.626], [-1.449, -4.182, 7.626], [-1.449, 0.836, 7.626], [-4.346, 0.836, 7.626], [-2.897, -8.364, 9.138], [-5.794, -3.345, 9.138], [-4.346, -5.854, 9.138], [-4.346, -0.836, 9.138], [-2.897, -3.345, 9.138], [-2.897, 1.673, 9.138], [-1.449, -0.836, 9.138], [-5.794, -6.691, 10.646], [-4.346, -4.182, 10.646], [-2.897, -6.691, 10.646], [-2.897, -1.673, 10.646], [-1.449, -4.182, 10.646], [-1.449, 0.836, 10.646], [-4.346, 0.836, 10.646], [-2.897, -8.364, 11.371], [-5.794, -3.345, 11.371], [-4.346, -5.854, 11.371], [-4.346, -0.836, 11.371], [-2.897, -3.345, 11.371], [-2.897, 1.673, 11.371], [-1.449, -0.836, 11.371], [-5.793, -6.69, 12.864], [-4.345, -4.181, 12.865], [-2.897, -6.692, 12.864], [-2.897, -1.672, 12.866], [-1.448, -4.182, 12.865], [-1.448, 0.836, 12.865], [-4.345, 0.836, 12.865], [-2.893, -8.364, 14.377], [-5.792, -3.345, 14.379], [-4.343, -5.857, 14.377], [-4.345, -0.836, 14.382], [-2.894, -3.347, 14.377], [-5.793, -8.365, 14.379], [-1.445, -0.837, 14.377], [-5.787, -6.691, 15.073], [-4.343, -4.181, 15.065], [-2.892, -6.696, 15.074], [-2.897, -1.672, 15.062], [-1.441, -4.187, 15.084], [-4.344, -9.201, 15.065], [-4.336, 0.835, 15.083], [-2.899, -8.377, 16.578], [-5.797, -3.358, 16.578], [-4.335, -5.845, 16.579], [-4.342, -0.836, 16.582], [-2.895, -3.34, 16.583], [-5.784, -8.353, 16.578], [-1.451, -0.84, 16.583], [-7.257, -7.519, 18.262], [-5.798, -5.007, 18.386], [-4.356, -7.525, 18.376], [-4.341, -2.505, 18.457], [-2.91, -5.007, 18.254], [-2.898, -0.003, 18.454], [-1.464, -2.498, 18.202], [-4.365, -9.199, 18.113], [-2.903, -6.697, 18.152], [-5.791, -6.679, 18.146], [-1.444, -4.182, 18.238], [-4.356, -4.163, 18.112], [-4.342, 0.835, 18.231], [-2.917, -1.66, 18.106], [-6.856, -8.298, 20.208], [-8.137, -10.379, 20.195], [-9.307, -12.522, 20.208], [-10.47, -14.727, 20.194], [-8.91, -6.884, 20.178], [-10.275, -9.133, 20.17], [-7.203, -13.949, 20.177], [-8.43, -16.213, 20.192], [-5.051, -7.764, 21.995], [-6.346, -9.946, 21.984], [-7.614, -12.137, 21.982], [-8.856, -14.35, 21.995], [-7.235, -6.509, 21.992], [-8.542, -8.682, 21.997], [-9.808, -10.868, 21.997], [-11.036, -13.085, 21.992], [-6.791, -8.224, 23.78], [-8.058, -10.42, 23.78], [-9.326, -12.615, 23.78], [-10.593, -14.81, 23.78], [-8.964, -6.97, 23.78], [-10.231, -9.165, 23.78], [-7.153, -13.869, 23.78], [-8.42, -16.065, 23.78], [-5.07, -7.754, 25.56], [-6.338, -9.949, 25.56], [-7.605, -12.144, 25.56], [-8.873, -14.34, 25.56], [-7.243, -6.499, 25.56], [-8.511, -8.694, 25.56], [-9.778, -10.89, 25.56], [-11.046, -13.085, 25.56]]}, "notes_on_the_results": {"warnings": ["The ceramic's top, from which the height is taken, is at its highest B, and 0.21 Å above the bare face's. Of the atoms in its outer 1 Å, 4 of 14 B have risen by 0.13 to 0.22 Å. The rest have kept their heights within 0.1 Å."]}, "run_times": ["search of a film's placings with PET-MAD (116 atoms): 55 s on 16 vCPUs (Intel Xeon).", "r²SCAN+rVV10 relaxation of a slab, 5 runs (32 to 116 atoms): 33 to 1,008 s each on 16 vCPUs (AMD EPYC, Intel Xeon)."]}